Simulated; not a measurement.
{"formula": "Rb4RhSbBr12", "space_group": "P4/mmm", "property": "band gap", "method": {"name": "HSE06, without phonons or spin–orbit coupling", "program": "dft", "known_error": "In our tests on 13 compounds of Ru, Rh or Os without moments, to which it gave under 2.3 eV, HSE06's gap was always wider than the measured one, by 0.35 eV on average."}, "notes": ["Whether the gap is direct is left open, since the calculated cell is nearly 4 copies of a smaller one, whose bands it folds together.", "HSE06 with spin–orbit coupling isn't set up here for magnets.", "Spin–orbit coupling, which is left out, may change this gap.", "The remaining notes are on the crystal's structure and ground state.", "Without a U, r²SCAN+rVV10 can turn an insulating oxide or halide with moments into a metal.", "r²SCAN+rVV10 can give a metal moments that are too large, or that the real one lacks, and can choose the wrong order."], "caution": "Some of these results are doubtful; see the notes after them.", "values": {"band_gap_eV": 0.38, "gap_type": null, "least_direct_gap_eV": null, "band_gap_with_spin_orbit_eV": null}, "structure": {"cell": {"a": 7.373, "c": 10.443}, "sites": [["Rb", "4i", 0, 0.5, 0.2281], ["Rh", "1a", 0, 0, 0], ["Sb", "1d", 0.5, 0.5, 0.5], ["Br", "2g", 0, 0, 0.2395], ["Br", "2h", 0.5, 0.5, 0.2512], ["Br", "4j", 0.2394, 0.2394, 0], ["Br", "4k", 0.2512, 0.2512, 0.5]], "relaxed_in": "r²SCAN+rVV10", "starting_structure": "a guess, made by putting other elements into another crystal's structure, and relaxing or resizing it with learned potentials"}, "ground_state": {"method": "r²SCAN+rVV10", "program": "dft", "energy_above_hull_meV_per_atom": 0, "band_gap_eV": 0.0, "band_gap_with_spin_orbit_eV": 0.0, "magnetic_order": "ferromagnetic", "kind_of_order_is_decided_in_this_method": false}, "notes_on_the_results": {"notes": ["HSE06 loses the moments that r²SCAN+rVV10 has, so its result is for a state without any.", "The remaining notes are on the crystal's structure and ground state.", "The ground state's Fermi level lies about 0.6 eV below a gap of about 1.1 eV, with 2 holes between them for every 18 atoms.", "Spin–orbit coupling takes the ground state's density of states at the Fermi level from 0.20 to 0.29 per eV per atom."]}, "run_times": {"this_property": ["HSE06 single point, 2 runs (18 atoms, 32 k-points, spin-polarised): 60 to 72 s each on 32 vCPUs (Intel Xeon).", "PBEsol+U single point (18 atoms, 4 k-points, spin-polarised): 14 s on 4 vCPUs (Intel Xeon).", "HSE06 single point with band energies (18 atoms, 32 k-points, bands at 3 k-points, spin-polarised): 93 s on 32 vCPUs (Intel Xeon).", "Together these used 2.0 vCPU-hours."]}}